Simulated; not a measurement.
{"step": "Ru(CH3C(O)CC(CH3)O)(acac)(CO)2* → Ru(acac)(CO)2* + CH3C(O)CC(CH3)O*", "abbreviations": {"acac": "acetylacetonate, C5H7O2"}, "face": "RuAl(100)", "about": "Part of a network of reactions for the thermal atomic layer deposition of RuAl on itself. The slab was cut from the crystal at rev-vdW-DF2's lattice (a = 2.993 Å), and is 8.8 Å thick, with its lowest 57% of atoms held and Al outermost. In rev-vdW-DF2 it had the lowest surface energy of 8 endings of 5 low-index faces that aren't polar, each in its smallest cell, at chemical potentials midway between those of the film's equilibria with its two neighbouring solids. In rev-vdW-DF2's tests of this slab with Cl, CO and an adatom, a finer k-mesh than the energies' moved an energy of adsorption by up to 0.02 eV (0.9%), a wider cell (where the site was the same) by 0.02 eV (0.9%), and more held layers by 0.02 eV (1.2%), where the percentages are of those energies' mean size.", "method": "Plane-wave PAW DFT in our DFT code. rev-vdW-DF2 made the structures and vibrations, from starts that learned potentials proposed, and r²SCAN+rVV10, optB88-vdW and RPBE are single points on those structures. optB88-vdW is close kin to rev-vdW-DF2, so their agreement shows little, and RPBE has no dispersion, so it binds large fragments too weakly. A star marks what is adsorbed. Each fragment is alone in its cell on a clean face, where a film that grows is crowded and rough. Energies are electronic, with no zero-point energy unless they say so. The slab is Al72Ru54, with its lowest 72 atoms held, in a cell of 1.61 nm² by 27.5 Å, with a dipole correction. Its k-mesh is 2×2 shifted for structures and 3×3 for energies, which are extrapolated from a Gaussian smearing of 0.2 eV. Each energy had a search for lower electronic states. rev-vdW-DF2's also tested for a magnet, and the other methods have spin only where it found one. Wavenumbers are with the slab held still, so by the reduced mass the stretch of a bond to one of its atoms is too low, by up to about half where that atom is much the lighter. Reactants and products are each at their lowest found, and apart, from runs that aren't among those timed here. Atoms count as bonded within 1.22 times the sum of their covalent radii plus 0.1 Å, and hollows of different stacking aren't told apart.", "search": "The learned potential PET-MAD began 64 scans, and refined the lowest, which it also tried at 24 other places. Another learned potential climbed from 32 copies of the lowest tops. A second search began from a low pose of Ru(CH3C(O)CC(CH3)O)(acac)(CO)2* that DFT had relaxed. DFT tried 5 of the lowest paths, and a lower one may exist. Moves between sites and conformers are taken to be faster than the step. One calculator jumped between all these structures, which is the likely cause of any warning on its trajectory's energy.", "known_errors": ["Against 15 barriers of small molecules on Ru, Rh, Ir and NiAl, derived from measurements (three are those of functionals that match molecular beams, one of them RPBE), the mean absolute error was 0.41 eV (46% of the mean size) in rev-vdW-DF2, 0.50 (55%) in r²SCAN+rVV10, 0.35 (39%) in optB88-vdW and 0.16 (18%) in RPBE. On average rev-vdW-DF2 put the 7 from the gas 0.56 eV (77%) too low, the 5 splittings on the surface 0.29 eV (31%) too low and the 3 recombinations 0.28 eV (22%) too high. In rev-vdW-DF2, 29 differences between them of over 0.2 eV (0.87 on average) were 58% off, and 86% had the right sign. So rev-vdW-DF2 missed our pass mark (0.2 eV and 25%, with differences under 50% off and 85% right in sign). RPBE met it. Trends between faces are barely tested. No measured case had a halogen, a precursor or a large ligand, or was on Mo or a silicide.", "In all 26 whole reactions that were checked against tabulated enthalpies (of metal halides, carbonyls and RuO₄), all four methods put the way from the gaseous precursor to the film too far uphill, by a mean 1.6 to 1.9 eV a molecule (47% to 57% of the mean size). Their spread doesn't show this error, and how it's shared among the steps is unknown.", "A random 162 steps were searched again on PET-MAD alone, about three times as hard and from another seed. In rev-vdW-DF2 its top was over 0.1 eV lower (about 14% of a typical barrier) in 24, and that much higher in 11. Only 10 of the lower ones were converged saddles that lead to the products, and those were at most 0.5 eV lower.", "As a test of the program alone, VASP made r²SCAN+rVV10 single points on the same structures for 1099 steps of smaller fragments without spin. Its barriers differed from our DFT code's by a mean 0.004 eV (0.6% of their mean size), and by at most 0.03."], "outcome": "The top is a saddle that was converged on DFT's forces, with a negative curvature along its mode. DFT relaxations from its two sides gave the structures before and after it. Those could stop at 0.05 eV/Å, so either may be a shelf and no true minimum.", "top_above_the_reactants_eV": {"rev-vdW-DF2": 0.48, "r²SCAN+rVV10": 0.73, "optB88-vdW": 0.49, "RPBE": 0.51, "range": "0.25 eV, 45% of their mean size (0.25 eV without RPBE)"}, "reaction_energy_eV": {"rev-vdW-DF2": -1.3, "r²SCAN+rVV10": -1.19, "optB88-vdW": -1.28, "RPBE": -1.41, "range": "0.22 eV, 17% of their mean size (0.11 eV without RPBE)", "signs": "agree"}, "rates": {"about": "By transition-state theory, at kT/h over the highest in free energy of the top and the two sides, with no tunnelling, diffusion or count of equivalent paths. Where two fragments meet, a constant is per site, and is to be multiplied by both coverages. The adsorbate's atoms vibrate harmonically on a rigid slab, with imaginary modes and those under 50 cm⁻¹ raised to that, which understates the entropy of what is loosely bound.", "°C": [200, 300, 400], "forward": {"rev-vdW-DF2_zero_point_change_to_the_top_eV": -0.04, "rev-vdW-DF2_prefactor_over_the_top_at_300_°C_per_s": "1.3e+13", "log10_rate_constant_per_s": {"rev-vdW-DF2": [8.3, 9.2, 9.8], "r²SCAN+rVV10": [5.6, 7.0, 7.9], "optB88-vdW": [8.2, 9.1, 9.7], "RPBE": [8.0, 8.9, 9.6], "range": [2.7, 2.2, 1.9], "range_without_RPBE": [2.7, 2.2, 1.9]}}, "backward": {"rev-vdW-DF2_zero_point_change_to_the_top_eV": -0.04, "rev-vdW-DF2_prefactor_over_the_top_at_300_°C_per_s": "2.6e+14", "log10_rate_constant_per_s": {"rev-vdW-DF2": [-4.2, -0.9, 1.5], "r²SCAN+rVV10": [-5.7, -2.1, 0.4], "optB88-vdW": [-4.0, -0.7, 1.6], "RPBE": [-5.7, -2.1, 0.4], "range": [1.7, 1.4, 1.2], "range_without_RPBE": [1.7, 1.4, 1.2]}}}, "in_rev-vdW-DF2": {"apart": {"Ru(CH3C(O)CC(CH3)O)(acac)(CO)2*": "Ru to 3 Al; O to 1 Al (×4); C to 1 Al", "Ru(acac)(CO)2*": "Ru to 4 Al and 1 Ru; O to 1 Al (×2)", "CH3C(O)CC(CH3)O*": "O to 1 Al (×2); C to 1 Al"}, "along_the_path": {"before": {"eV_against_the_top_on_the_structures_mesh": -0.42, "parting_Ru1–O28_Å": 2.19, "bonded": "Ru to 3 Al; O to 1 Al (×4); C to 1 Al"}, "top": {"eV_against_the_top_on_the_structures_mesh": 0.0, "parting_Ru1–O28_Å": 3.41, "bonded": "Ru to 4 Al and 1 Ru; O to 1 Al (×4); C to 1 Al"}, "after": {"eV_against_the_top_on_the_structures_mesh": -0.11, "parting_Ru1–O28_Å": 3.69, "bonded": "Ru to 4 Al and 1 Ru; O to 1 Al (×3); C to 1 Al; O to 2 Al"}}, "at_the_top": {"bonds_to_the_slab_Å": {"Ru1–Al(s)": [2.41, 2.58, 2.92, 3.02], "Ru1–Ru(s)": [3.11], "O7–Al(s)": [1.89], "O15–Al(s)": [1.89], "O21–Al(s)": [1.95], "C22–Al(s)": [2.1], "O28–Al(s)": [1.88]}, "own_bonds_Å": {"C2–C6": 1.5, "C6–O7": 1.3, "C6–C8": 1.4, "C8–C10": 1.4, "C10–C11": 1.49, "Ru1–O15": 2.39, "C10–O15": 1.31, "C16–C20": 1.49, "C20–O21": 1.3, "C20–C22": 1.42, "C22–C23": 1.37, "C23–C24": 1.51, "C23–O28": 1.33, "Ru1–C29": 1.89, "C29–O30": 1.17, "Ru1–C31": 1.85, "C31–O32": 1.18}, "bader_charge_e": -4.24, "bader_charges_e": {"Ru1": -0.47, "C2": 0.02, "C6": 0.72, "O7": -1.31, "C8": -0.14, "C10": 0.68, "C11": 0.02, "O15": -1.3, "C16": -0.0, "C20": 0.7, "O21": -1.3, "C22": -0.62, "C23": 0.61, "C24": 0.03, "O28": -1.37, "C29": 0.8, "O30": -1.16, "C31": 0.7, "O32": -1.18}, "work_function_eV": {"clean": 3.39, "with_it": 3.55}, "d_band_centre_of_the_bonded_atoms_when_clean_eV": -1.23, "largest_move_of_a_slab_atom_Å": 0.23, "wavenumbers_cm-1": "50i 31i 33 37 49 52 64 72 75 80 93 99 101 106 114 121 122 125 153 159 167 182 201 212 223 226 245 248 272 370 373 394 416 463 477 481 485 500 525 528 531 552 562 593 611 614 628 794 813 853 934 943 980 986 993 998 1002 1004 1012 1019 1217 1270 1296 1327 1328 1337 1343 1345 1348 1359 1402 1407 1411 1413 1417 1424 1425 1440 1452 1536 1549 1817 1880 2924 2926 2932 2935 2936 2973 2984 2985 3011 3028 3035 3052 3065", "structure_Å": "Ru1 0.00 0.00 1.83; C2 -0.86 -6.34 4.36; H3 -1.95 -6.34 4.51; H4 -0.51 -7.37 4.52; H5 -0.41 -5.67 5.11; C6 -0.54 -5.92 2.96; O7 -0.41 -6.87 2.09; C8 -0.40 -4.60 2.50; H9 -0.15 -4.62 1.43; C10 -0.50 -3.28 2.94; C11 -0.81 -2.76 4.30; H12 -1.65 -2.05 4.22; H13 -1.04 -3.56 5.01; H14 0.05 -2.17 4.66; O15 -0.30 -2.37 2.02; C16 -6.54 2.17 3.36; H17 -6.54 1.80 4.40; H18 -5.80 2.97 3.31; H19 -7.56 2.54 3.15; C20 -6.17 1.04 2.46; O21 -7.14 0.37 1.90; C22 -4.85 0.72 2.05; C23 -4.25 -0.45 2.44; C24 -4.69 -1.23 3.66; H25 -5.65 -0.88 4.05; H26 -3.93 -1.12 4.45; H27 -4.76 -2.30 3.42; O28 -3.24 -1.04 1.80; C29 -1.18 0.91 2.98; O30 -1.79 1.60 3.71; C31 1.56 0.73 2.51; O32 2.46 1.36 2.94; Ru(s) -0.29 -0.42 -1.23; Al(s) 1.86 -0.41 0.10; Al(s) -2.41 -0.45 0.23; Al(s) -0.26 -2.48 0.13; Al(s) -0.28 1.72 0.17; Al(s) -0.28 -6.82 0.20; Al(s) -6.67 -0.37 0.16; Al(s) -4.50 1.62 0.19"}}, "notes": ["Whatever has over nine atoms other than H is in a wider cell than the rest. Each energy is taken against its own cell's clean slab."], "doubts": ["Some of these results are doubtful; see the notes after them."], "notes_on_the_results": {"doubts": ["Ru(CH3C(O)CC(CH3)O)(acac)(CO)2* is 0.16 eV higher in rev-vdW-DF2 in the lowest pose found with no bond past the usual limit."]}, "run_times": ["a search for a fragment's poses with the learned potential PET-MAD (158 atoms): 4,196 s on 16 vCPUs (AMD EPYC).", "a search for a step's saddles with the learned potential PET-MAD, 2 runs (158 atoms): 5,285 to 6,143 s each on 16 vCPUs (AMD EPYC, Intel Xeon).", "rev-vdW-DF2 search for a saddle and its ends in our DFT code, with the learned potential PET-MAD choosing the steps, 4 runs (158 atoms): 1,386 to 4,925 s each on 16 vCPUs (AMD EPYC, Intel Xeon).", "rev-vdW-DF2 relaxation of a slab in our DFT code (126 atoms): 84 s on 16 vCPUs (AMD EPYC).", "rev-vdW-DF2 single point on a slab in our DFT code, with a search for lower electronic states, 3 runs (126 to 158 atoms): 52 to 527 s each on 16 vCPUs (AMD EPYC, Intel Xeon).", "r²SCAN+rVV10 single point on a slab in our DFT code, with a search for lower electronic states, 2 runs (126 to 158 atoms): 215 to 325 s each on 16 vCPUs (AMD EPYC).", "optB88-vdW single point on a slab in our DFT code, with a search for lower electronic states, 2 runs (126 to 158 atoms): 91 to 94 s each on 16 vCPUs (AMD EPYC).", "RPBE single point on a slab in our DFT code, with a search for lower electronic states, 2 runs (126 to 158 atoms): 63 to 142 s each on 16 vCPUs (AMD EPYC, Intel Xeon).", "searches for saddles and their ends with a learned potential, and not DFT (158 atoms): 69 s on one shared H100.", "rev-vdW-DF2 force constants of an adsorbate by finite differences in our DFT code, 6 runs (158 atoms): 793 to 3,108 s each on 16 vCPUs (AMD EPYC, Intel Xeon)."]}